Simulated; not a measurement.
{"formula": "KIn2PaCl8", "space_group": "P2/m", "property": "refractive index and optical absorption", "method": {"name": "r²SCAN+rVV10 by independent particles, moved to HSE06's gap, without excitons, local fields, phonons or spin–orbit coupling", "program": "dft", "known_error": "In our tests on 54 crystals with direct gaps over 1.2 eV, it missed the refractive index measured below the gap by 3% on average, while Abbe numbers were about a quarter too high, and absorption near the edge was often only half the measured."}, "notes": ["The onsets share the error of HSE06's gap. In our three tests on gaps that end in an empty f level, HSE06 without spin–orbit coupling lay 0 to 1.1 eV above the measured optical gap.", "Coordinates of k are in the reciprocal axes of the conventional cell.", "The remaining notes are on the crystal's structure and ground state.", "Few compounds of Pa have been made, so a missing competing phase is likelier than usual.", "Where empty 5f levels set the gap, that in r²SCAN+rVV10 can be far narrower than a hybrid functional's, and we haven't tested it against measurement.", "With spin–orbit coupling a gap in r²SCAN+rVV10 is usually too narrow, so it needn't be nearer the real one than the gap without."], "caution": "Some of these results are doubtful; see the notes after them.", "values": {"refractive_index_at_long_wavelengths": 1.92, "electronic_permittivity": 3.68, "refractive_index_at_589_nm": 2.27, "refractive_index_at_589_nm_by_polarisation": {"at 23° from a": 1.93, "along b": 2.24, "at 37° from c": 2.6}, "birefringence_at_long_wavelengths": 0.157, "birefringence_at_589_nm": 0.676, "abbe_number": null, "onset_of_direct_absorption_at_1_per_μm_eV": 2.05, "onset_above_band_gap_eV": 0.25, "onset_of_direct_absorption_at_10_per_μm_eV": 2.21, "direct_absorption_at_589_nm_per_μm": 1.9, "efficiency_of_an_ideal_solar_cell_0.5_μm_thick_by_direct_absorption_percent": 17.8}, "structure": {"cell": {"a": 5.894, "b": 9.19, "c": 7.512, "beta": 104.49}, "sites": [["K", "1a", 0, 0, 0], ["In", "2l", 0.5, 0.2265, 0.5], ["Pa", "1b", 0, 0.5, 0], ["Cl", "2m", 0.5014, 0, 0.2534], ["Cl", "2n", 0.4165, 0.5, 0.1946], ["Cl", "4o", 0.0665, 0.2965, 0.7815]], "relaxed_in": "r²SCAN+rVV10", "starting_structure": "a calculated one from the Alexandria database"}, "ground_state": {"method": "r²SCAN+rVV10", "program": "dft", "energy_above_hull_meV_per_atom": 82, "magnetic_order": "none"}, "notes_on_the_results": {"notes": ["Every transition is moved up by 0.93 eV, which makes the least direct gap 1.80 eV, as in HSE06. That is also its band gap.", "The transition across r²SCAN+rVV10's least direct gap, at the zone-boundary point k = (0.5, 0, −0.5), is forbidden or nearly so: its Kane energy 2|p|²/m is under 0.01 eV. The first transition at that point whose mean Kane energy is 1 eV or more lies 2.71 eV higher.", "The polarisations' onsets lie close together: their spread, from where one reaches 1 per μm to where all do, is 0.08 eV.", "Up to 9 eV, the mean ε₂, smoothed by 0.1 eV, has 5 peaks, of which the lowest in energy and the most prominent are 1.3 at 2.2 eV, 1.9 at 2.6 eV, 3.3 at 4.8 eV and 4.5 at 7.0 eV.", "Light of 589 nm lies above the direct gap, so the index there is the real part of a complex one, which we haven't tested and which can change fast with the wavelength. The mean index rises by 0.2190 from 656 to 486 nm, for an Abbe number of 5.8, which doesn't count, since the crystal absorbs at or near those wavelengths.", "Sunlight (AM1.5G) offers 19.6 mA/cm² above the band gap of 1.80 eV, of which a film 500 nm thick on a mirror, with no reflection at its front, absorbs 13.0. With only the radiative loss of a perfect absorber with that gap, a film's efficiency would be 17.8%. That is as uncertain as the absorption near the edge.", "The shift exceeds the gap that it corrects, so the strength of the absorption near the edge is uncertain. If p, d or f levels of Pa form a band edge, spin–orbit coupling mixes them, which can brighten a weak or forbidden transition, though not one that parity forbids. r²SCAN+rVV10 misplaces the f levels of Pa, so the transitions from or to them are unreliable.", "Spin–orbit coupling, which is left out, narrows the least direct gap by 0.17 eV, and may move the onsets by as much. The absorption at 589 nm could then be much stronger.", "The remaining notes are on the crystal's structure and ground state.", "The crystal's relaxation moved far from the starting structure.", "The crystal's strongest bonds, judged by their lengths, formed layers before its relaxation, and now form a three-dimensional network."]}, "run_times": {"this_property": ["HSE06 single point with band energies (12 atoms, 40 k-points, bands at 6 k-points): 2.8 min on 32 vCPUs (Intel Xeon).", "r²SCAN+rVV10 single point with independent-particle optics (12 atoms, 80 k-points, 40-point k-mesh for the optics, 133 bands, k·p interpolation between the k-points): 45 s on 16 vCPUs (Intel Xeon).", "r²SCAN+rVV10 single point with independent-particle optics (12 atoms, 80 k-points, 1 k-point for the optics, 32 empty bands): 26 s on 16 vCPUs (Intel Xeon).", "Together these used 1.8 vCPU-hours."]}}